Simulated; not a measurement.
{"material": "amorphous SiO₂/largely crystalline HfO₂ with an oxide layer of 75% Nd and 25% Mo", "family": "dipole layers between amorphous silica and largely crystalline hafnia", "design": {"dopant": "Nd", "codopant": "Mo", "share": 25}, "added_cations_1e14_per_cm2": {"Mo": 1.81, "Nd": 5.44}, "method": "Learned potentials made this structure. NEP89 quenched the two films, and PET-MAD relaxed them, and then, with every mass set to 25 u, melted the middle of the stack at 5000 K, held it at 3200 K for 4.5 ps, cooled it to 1400 K in 9 ps and then to 100 K, and relaxed it. r²SCAN in our DFT code at 500 eV (PAW, Γ point, dipole correction) then relaxed it for up to 12 steps, towards 0.12 eV/Å. Atoms tagged 0 stayed where the potentials put them, and those tagged 2 moved as one body. The undoped stacks' and crystalline oxides' values were calculated beforehand in our DFT code, with the same PAW files. A threshold shift is the vacuum step of a blank, which is the same stack with a layer of HfO₂, less this stack's. The learned potential is poor for open 4f shells, so it melted La in place of Nd, and only the DFT relaxation tells the two apart. There Nd is trivalent, with its 4f electrons held in the core, so their levels are left out of the gap.", "check_against_measurements": "This method missed its check: for six elements, differences between mean shifts were 0.32 V off, where 0.25 was allowed and predicting no change gives 0.44. That supports a large change's direction, and not its size. The other quantities are unchecked. No measured shift was compared for Mo. No measured shift was compared for Nd.", "limits": "There is no silicon channel, gate metal or fixed charge, and the layer was put at the interface by hand. The potentials have no explicit long-range electrostatics. PET-MAD's energies favour large dipoles more than r²SCAN's do, so it probably exaggerates differences between layers. The slab's free faces can set its gap. The melt's height is fixed by an assumed volume for each oxide, which the added thickness mostly repeats.", "note": "This is one small glass. Its step scatters from glass to glass by 0.6 to 1.2 V, depending on the layer, so only the mean of many is a prediction. A state's shares are as our DFT code divides it among the atoms, and another division would give other shares.", "caution": "Some of these results are doubtful; see the notes after them.", "zero_of_the_shifts": "The blank only adds HfO₂ to HfO₂, which should shift nothing, yet its vacuum step lies 0.26 ± 0.05 V from that of the stack with no layer, for an unknown cause. So the zero of these shifts is unsure by about that much, and those from the blank were mostly more negative than the measured ones.", "threshold_shift_of_all_cells_V": {"mean": -0.444, "standard_error": 0.076, "cells": 126, "mean_from_the_stack_with_no_layer": -0.181}, "r2SCAN": {"vacuum_step_hafnia_less_silica_eV": -0.674, "slab_gap_eV": 2.463, "highest_filled_state_shares": {"O": 0.96, "Si": 0.01, "Hf": 0.01, "Nd": 0.02, "Mo": 0.0}, "lowest_empty_state_shares": {"O": 0.39, "Si": 0.01, "Hf": 0.0, "Nd": 0.05, "Mo": 0.54}, "threshold_shift_V": -0.301, "largest_force_left_eV_per_angstrom": 0.071, "dopants": {"Mo": {"effective_coordination_number": 4.05, "oxygen_bond_angstrom": 1.795, "share_of_its_oxygens_on_Si": 0.33, "share_of_its_oxygens_on_Hf": 0.11}, "Nd": {"effective_coordination_number": 5.17, "oxygen_bond_angstrom": 2.386, "share_of_its_oxygens_on_Si": 0.45, "share_of_its_oxygens_on_Hf": 0.48}}, "Si_O_Si_bridges": 41, "oxygens_on_one_Si": 14, "O_O_bonds": 0}, "structure_from_the_learned_potentials": {"cell_angstrom": [10.5, 10.5, 30.0], "elements": "O O O O O O Si O Si Si Si O O O O O Si Si Si O O O O O O Si Si Si O O O Si O O O O Si O O O O Si O O O O Si Si O O Si Si O O Si O O O O O Si Si Si Si O O O Si O O O Si O O Hf O O Hf O Hf O O O Hf O Hf O O O O Hf O Hf Hf Hf Hf O O O O O O Hf O O O Hf O Hf O O O O Hf O O Hf Hf O O O Hf O O Hf O Hf O O O Hf Hf O O O Hf Hf O O O O Hf O O Nd O O O Nd O Mo O O O Nd O O O O O O Nd Nd O Nd Mo O", "tags": "10111001101101000101001001100010000101111001000010001111001111100101010121112212222122111221211121121122211112112222121221122112211122122111222111111111111111111111111", "positions_angstrom": [[8.142, 2.494, 10.114], [5.072, 6.774, 6.549], [5.93, 5.965, 9.99], [1.57, 1.078, 15.063], [10.3, 8.292, 11.942], [7.881, 7.636, 6.212], [1.552, 8.604, 6.554], [3.682, 7.113, 10.519], [4.276, 5.678, 9.871], [4.148, 9.952, 6.386], [7.267, 9.922, 11.008], [9.192, 4.541, 17.305], [2.979, 3.093, 6.456], [4.25, 1.608, 12.74], [3.766, 5.393, 8.278], [9.77, 1.144, 8.643], [4.413, 2.364, 6.687], [3.776, 7.742, 12.018], [8.202, 1.289, 9.047], [3.794, 4.427, 10.735], [1.189, 4.68, 8.038], [5.832, 3.13, 6.379], [0.476, 0.169, 12.867], [2.469, 7.542, 7.418], [9.342, 5.638, 5.49], [9.914, 4.425, 13.179], [4.537, 0.365, 11.787], [9.357, 4.074, 5.937], [6.7, 7.83, 8.403], [0.802, 9.751, 7.418], [0.694, 6.652, 10.12], [0.252, 5.694, 8.899], [4.373, 0.968, 5.839], [9.897, 6.681, 7.898], [2.63, 5.498, 5.956], [8.504, 6.918, 10.46], [3.447, 0.871, 8.84], [0.324, 2.636, 10.835], [0.507, 10.05, 10.159], [8.77, 3.84, 12.105], [10.224, 5.83, 12.424], [7.42, 2.819, 6.659], [1.883, 1.278, 8.657], [4.349, 10.207, 15.34], [0.444, 3.66, 5.849], [4.423, 2.023, 8.276], [1.805, 4.212, 6.581], [0.62, 0.262, 8.657], [6.602, 8.461, 10.934], [3.784, 10.035, 7.979], [9.432, 7.019, 6.358], [6.34, 7.835, 6.826], [4.093, 9.353, 12.108], [9.7, 4.679, 9.677], [6.968, 7.219, 9.905], [8.826, 1.83, 13.802], [8.34, 2.939, 5.251], [7.462, 1.465, 7.592], [10.117, 2.533, 16.032], [3.747, 0.737, 10.412], [4.978, 1.129, 15.751], [9.989, 6.886, 11.224], [10.076, 4.209, 16.026], [3.541, 6.37, 7.004], [8.438, 3.956, 7.335], [7.461, 10.444, 9.506], [2.795, 9.296, 5.681], [9.448, 3.391, 10.621], [5.598, 9.187, 6.261], [8.686, 10.22, 11.705], [0.24, 7.899, 5.815], [10.287, 9.868, 11.619], [7.735, 3.065, 22.731], [6.114, 9.895, 19.121], [2.323, 6.295, 17.193], [0.921, 6.194, 18.691], [7.735, 10.066, 22.731], [3.897, 1.311, 23.228], [1.047, 4.813, 20.785], [1.231, 6.56, 24.323], [7.779, 1.313, 24.688], [10.263, 6.562, 22.929], [10.262, 3.062, 22.931], [7.378, 3.129, 20.683], [2.526, 4.811, 24.699], [1.232, 3.06, 24.324], [3.608, 10.015, 19.159], [8.679, 0.139, 18.798], [8.883, 1.238, 21.157], [7.778, 4.813, 24.686], [6.486, 3.06, 24.318], [8.802, 6.478, 19.131], [9.149, 4.811, 23.215], [2.215, 3.063, 20.622], [4.842, 4.784, 19.191], [7.558, 10.04, 20.587], [0.085, 1.311, 24.744], [3.596, 8.278, 21.129], [9.29, 4.702, 14.664], [5.339, 1.31, 24.749], [8.765, 2.936, 19.204], [0.644, 3.428, 13.427], [1.232, 10.06, 24.324], [0.085, 4.812, 24.745], [2.485, 6.564, 22.742], [6.313, 4.824, 20.825], [9.964, 4.783, 19.295], [8.852, 4.767, 21.06], [4.875, 1.162, 19.382], [10.261, 10.06, 22.932], [0.818, 3.008, 18.972], [3.635, 1.266, 21.108], [5.01, 10.061, 22.936], [6.486, 6.56, 24.317], [2.526, 1.314, 24.7], [5.338, 8.31, 24.749], [4.891, 8.323, 19.563], [9.149, 1.311, 23.216], [1.11, 1.359, 21.028], [2.484, 3.065, 22.74], [7.736, 6.565, 22.73], [7.452, 6.574, 20.599], [1.113, 8.279, 20.508], [2.526, 8.313, 24.697], [3.898, 8.31, 23.226], [8.842, 8.454, 20.924], [2.135, 6.562, 20.58], [5.339, 4.81, 24.748], [7.778, 8.312, 24.685], [9.679, 10.314, 15.442], [2.194, 10.072, 20.601], [10.172, 1.373, 19.598], [0.084, 8.31, 24.746], [5.01, 3.061, 22.936], [1.566, 8.054, 16.634], [6.486, 10.06, 24.318], [9.149, 8.311, 23.215], [5.354, 1.196, 17.355], [6.36, 1.345, 20.759], [6.322, 8.267, 20.984], [5.01, 6.56, 22.934], [3.897, 4.81, 23.227], [2.484, 10.067, 22.741], [3.613, 4.826, 20.857], [7.629, 2.067, 17.28], [6.488, 1.492, 15.142], [3.356, 6.915, 18.934], [5.747, 4.726, 14.337], [2.43, 9.187, 14.826], [5.905, 6.565, 19.06], [10.309, 1.111, 14.525], [3.134, 4.704, 13.563], [5.028, 6.899, 12.762], [3.668, 4.763, 17.499], [10.185, 8.414, 18.628], [6.133, 3.172, 18.883], [6.193, 0.413, 11.744], [3.511, 2.743, 19.076], [1.11, 4.786, 16.239], [3.782, 6.679, 15.539], [4.047, 2.402, 15.454], [2.394, 2.764, 16.857], [2.365, 3.007, 11.874], [0.89, 10.393, 18.968], [6.637, 2.611, 13.21], [4.359, 5.779, 14.092], [2.615, 7.558, 13.101]]}, "structure_after_r2SCAN": {"cell_angstrom": [10.5, 10.5, 30.0], "elements": "O O O O O O Si O Si Si Si O O O O O Si Si Si O O O O O O Si Si Si O O O Si O O O O Si O O O O Si O O O O Si Si O O Si Si O O Si O O O O O Si Si Si Si O O O Si O O O Si O O Hf O O Hf O Hf O O O Hf O Hf O O O O Hf O Hf Hf Hf Hf O O O O O O Hf O O O Hf O Hf O O O O Hf O O Hf Hf O O O Hf O O Hf O Hf O O O Hf Hf O O O Hf Hf O O O O Hf O O Nd O O O Nd O Mo O O O Nd O O O O O O Nd Nd O Nd Mo O", "tags": "10111001101101000101001001100010000101111001000010001111001111100101010121112212222122111221211121121122211112112222121221122112211122122111222111111111111111111111111", "positions_angstrom": [[8.134, 2.505, 10.078], [5.072, 6.774, 6.549], [5.9, 5.956, 9.998], [1.199, 0.769, 15.28], [10.223, 8.263, 11.912], [7.881, 7.636, 6.212], [1.552, 8.604, 6.554], [3.65, 7.104, 10.505], [4.245, 5.669, 9.884], [4.148, 9.952, 6.386], [7.249, 9.924, 10.982], [8.912, 4.448, 17.161], [2.979, 3.093, 6.456], [4.269, 1.686, 12.652], [3.766, 5.393, 8.278], [9.77, 1.144, 8.643], [4.413, 2.364, 6.687], [3.668, 7.785, 11.991], [8.202, 1.289, 9.047], [3.756, 4.407, 10.725], [1.189, 4.68, 8.038], [5.832, 3.13, 6.379], [0.402, 0.064, 12.918], [2.469, 7.542, 7.418], [9.342, 5.638, 5.49], [9.846, 4.381, 13.125], [4.532, 0.378, 11.767], [9.357, 4.074, 5.937], [6.7, 7.83, 8.403], [0.802, 9.751, 7.418], [0.679, 6.637, 10.128], [0.252, 5.694, 8.899], [4.373, 0.968, 5.839], [9.897, 6.681, 7.898], [2.63, 5.498, 5.956], [8.473, 6.869, 10.433], [3.447, 0.871, 8.84], [0.341, 2.634, 10.807], [0.515, 10.041, 10.159], [8.736, 3.813, 12.032], [10.159, 5.816, 12.428], [7.42, 2.819, 6.659], [1.883, 1.278, 8.657], [4.067, 10.098, 14.977], [0.444, 3.66, 5.849], [4.423, 2.023, 8.276], [1.805, 4.212, 6.581], [0.62, 0.262, 8.657], [6.605, 8.455, 10.927], [3.784, 10.035, 7.979], [9.432, 7.019, 6.358], [6.34, 7.835, 6.826], [4.118, 9.357, 12.021], [9.703, 4.666, 9.646], [6.945, 7.204, 9.907], [8.665, 1.734, 13.668], [8.34, 2.939, 5.251], [7.462, 1.465, 7.592], [9.816, 2.378, 15.924], [3.723, 0.745, 10.403], [4.641, 1.003, 15.502], [9.946, 6.852, 11.212], [9.777, 4.048, 15.911], [3.541, 6.37, 7.004], [8.438, 3.956, 7.335], [7.438, 10.446, 9.478], [2.795, 9.296, 5.681], [9.458, 3.374, 10.586], [5.598, 9.187, 6.261], [8.678, 10.224, 11.646], [0.24, 7.899, 5.815], [10.261, 9.832, 11.599], [7.36, 2.77, 22.512], [5.768, 9.615, 18.885], [1.995, 6.1, 17.022], [0.584, 5.951, 18.524], [7.359, 9.772, 22.512], [3.521, 1.017, 23.009], [0.692, 4.527, 20.597], [0.856, 6.266, 24.104], [7.403, 1.019, 24.469], [9.888, 6.268, 22.71], [9.887, 2.768, 22.712], [7.044, 2.812, 20.449], [2.15, 4.516, 24.48], [0.856, 2.766, 24.104], [3.25, 9.722, 18.944], [8.333, -0.173, 18.55], [8.523, 0.951, 20.918], [7.403, 4.518, 24.467], [6.11, 2.765, 24.099], [8.459, 6.226, 18.99], [8.773, 4.517, 22.996], [1.86, 2.785, 20.411], [4.517, 4.444, 18.978], [7.2, 9.737, 20.373], [-0.29, 1.016, 24.525], [3.248, 7.993, 20.917], [9.06, 4.579, 14.538], [4.964, 1.015, 24.53], [8.419, 2.634, 18.932], [0.596, 3.429, 13.395], [0.856, 9.765, 24.105], [-0.291, 4.517, 24.526], [2.11, 6.27, 22.523], [5.953, 4.498, 20.604], [9.616, 4.516, 19.111], [8.481, 4.444, 20.844], [4.506, 0.867, 19.173], [9.886, 9.766, 22.713], [0.483, 2.733, 18.768], [3.27, 0.985, 20.877], [4.634, 9.766, 22.717], [6.11, 6.265, 24.098], [2.15, 1.02, 24.481], [4.963, 8.015, 24.53], [4.54, 8.036, 19.347], [8.773, 1.017, 22.997], [0.747, 1.083, 20.819], [2.108, 2.771, 22.521], [7.361, 6.27, 22.512], [7.063, 6.266, 20.393], [0.763, 7.99, 20.344], [2.151, 8.018, 24.478], [3.522, 8.016, 23.007], [8.502, 8.194, 20.711], [1.794, 6.276, 20.377], [4.963, 4.516, 24.53], [7.402, 8.018, 24.466], [9.188, 10.17, 15.332], [1.835, 9.783, 20.391], [9.839, 1.09, 19.379], [-0.291, 8.015, 24.526], [4.634, 2.766, 22.717], [1.197, 7.834, 16.479], [6.11, 9.765, 24.099], [8.774, 8.016, 22.996], [4.972, 0.888, 17.12], [6.0, 1.038, 20.54], [5.97, 7.985, 20.763], [4.634, 6.265, 22.715], [3.521, 4.516, 23.008], [2.108, 9.772, 22.522], [3.257, 4.538, 20.624], [7.241, 1.497, 17.18], [6.192, 1.419, 14.996], [2.99, 6.704, 18.729], [5.657, 4.616, 14.277], [2.108, 9.062, 14.772], [5.541, 6.259, 18.859], [10.012, 0.923, 14.526], [3.021, 4.744, 13.451], [4.861, 6.913, 12.813], [3.34, 4.544, 17.304], [9.866, 8.09, 18.519], [5.787, 2.822, 18.673], [6.19, 0.432, 11.718], [3.163, 2.468, 18.843], [0.826, 4.586, 16.089], [3.613, 6.577, 15.501], [3.675, 2.258, 15.288], [2.04, 2.616, 16.721], [2.336, 3.022, 11.915], [0.532, 10.089, 18.788], [6.563, 2.618, 13.158], [4.286, 5.709, 14.084], [2.405, 7.694, 12.944]]}, "notes_on_the_results": {"known_limit": "Where our DFT code holds a lanthanide's 4f shell in the core, it uses pslibrary's PAW files with an added f projector. That projector was set by agreement with VASP, so a repeat in VASP isn't wholly independent. "}, "run_times": ["melt and quench of 2 cells with the learned potential PET-MAD, 64 runs (167 atoms): 3,159 to 6,174 s each on 4 vCPUs (AMD EPYC).", "r²SCAN relaxation in our DFT code, 128 runs (167 atoms): 173 to 892 s each on 16 vCPUs (AMD EPYC, Intel Xeon).", "HSE06 single point in our DFT code, 4 runs (167 atoms): 528 to 905 s each on 16 vCPUs (AMD EPYC)."]}